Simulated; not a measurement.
{"formula": "C10H6AgNO2", "space_group": "C2/c", "property": "refractive index and optical absorption", "method": {"name": "r²SCAN+rVV10 by independent particles, moved to HSE06's gap, without excitons, local fields, phonons or spin–orbit coupling", "program": "dft", "known_error": "In our tests on 54 crystals with direct gaps over 1.2 eV, it missed the refractive index measured below the gap by 3% on average, while Abbe numbers were about a quarter too high, and absorption near the edge was often only half the measured."}, "notes": ["Local fields would lower the index and the absorption most for light polarised perpendicular to its layers. In our tests on four layered semiconductors, that index less the one within the layers was 0.2 to 0.6 too high, so a large birefringence may be half the real one, and a small one many times too small or of the wrong sign.", "The onsets share the error of HSE06's gap. In our tests on 80 compounds of Cu or Ag, HSE06 missed the measured gap by 0.35 eV on average, and was usually too narrow.", "The remaining notes are on the crystal's structure and ground state.", "r²SCAN+rVV10 puts Cu's and Ag's filled d levels too high, so such a compound's gap is typically 0.6 to 1.1 eV too narrow, and can close."], "structure": {"cell": {"a": 12.835, "b": 14.224, "c": 9.108, "beta": 106.2}, "sites": [["Ag", "8f", 0.0201, 0.0875, 0.4413], ["C", "8f", 0.0336, 0.3, 0.5381], ["C", "8f", 0.0609, 0.3946, 0.5722], ["C", "8f", 0.1296, 0.4382, 0.5028], ["C", "8f", 0.141, 0.0792, 0.8514], ["C", "8f", 0.1414, 0.2904, 0.3741], ["C", "8f", 0.1721, 0.3867, 0.4009], ["C", "8f", 0.1853, 0.2376, 0.2743], ["C", "8f", 0.2151, 0.1253, 0.7714], ["C", "8f", 0.245, 0.221, 0.7965], ["C", "8f", 0.244, 0.4271, 0.3271], ["O", "8f", 0.1063, 0.1291, 0.942], ["O", "8f", 0.1214, 0.007, 0.324], ["N", "8f", 0.0714, 0.2491, 0.4429], ["H", "8f", 0.0219, 0.2639, 0.9101], ["H", "8f", 0.0271, 0.4322, 0.6516], ["H", "8f", 0.1523, 0.5112, 0.5257], ["H", "8f", 0.1633, 0.1639, 0.256], ["H", "8f", 0.2118, 0.2617, 0.8734], ["H", "8f", 0.2331, -0.0005, 0.6533]], "relaxed_in": "r²SCAN+rVV10", "starting_structure": "a measured one from the Crystallography Open Database"}, "values": {"refractive_index_at_long_wavelengths": 1.91, "electronic_permittivity": 3.65, "refractive_index_at_589_nm": 1.98, "refractive_index_at_589_nm_by_polarisation": {"at 52° from a": 1.63, "along b": 2.01, "at 36° from c": 2.25}, "birefringence_at_long_wavelengths": 0.547, "birefringence_at_589_nm": 0.625, "abbe_number": 17, "onset_of_direct_absorption_at_1_per_μm_eV": 3.66, "onset_above_band_gap_eV": 0.68, "onset_of_direct_absorption_at_10_per_μm_eV": 4.15, "direct_absorption_at_589_nm_per_μm": 0, "efficiency_of_an_ideal_solar_cell_0.5_μm_thick_by_direct_absorption_percent": 1.8}, "ground_state": {"method": "r²SCAN+rVV10", "program": "dft", "energy_above_hull_meV_per_atom": 230, "magnetic_order": "none"}, "notes_on_the_results": {"notes": ["Every transition is moved up by 1.20 eV, which makes the least direct gap 3.01 eV, as in HSE06. The band gap in HSE06 is 2.98 eV, and without phonons nothing is absorbed between the two.", "The transition across r²SCAN+rVV10's least direct gap, at Γ, is forbidden or nearly so: its Kane energy 2|p|²/m is under 0.01 eV. The first transition at that point whose mean Kane energy is 1 eV or more lies 2.00 eV higher.", "Direct absorption that is under 1 per μm, but can still matter in a thick piece, begins at the least direct gap of 3.01 eV.", "Some polarisation reaches 1 per μm at 3.07 eV, and each has done so by 3.66 eV. But they don't all reach it at once until 4.07 eV.", "Up to 10 eV, the mean ε₂, smoothed by 0.1 eV, has peaks of 9.4 at 5.1 eV, 1.9 at 7.7 eV and 2.2 at 8.4 eV.", "Sunlight (AM1.5G) offers 2.0 mA/cm² above the band gap of 2.98 eV, of which a film 500 nm thick on a mirror, with no reflection at its front, absorbs 0.7. With only the radiative loss of a perfect absorber with that gap, a film's efficiency would be 1.8%.", "The remaining notes are on the crystal's structure and ground state.", "Its volume ends 6% smaller than in the measured structure from which it began. The calculation leaves out thermal and zero-point expansion."]}, "run_times": {"this_property": ["HSE06 single point with band energies (80 atoms, 12 k-points, bands at 3 k-points): 55 s on 32 vCPUs (AMD EPYC).", "r²SCAN+rVV10 single point with independent-particle optics (80 atoms, 24 k-points, 12-point k-mesh for the optics, 357 bands, k·p interpolation between the k-points): 57 s on 16 vCPUs (AMD EPYC).", "r²SCAN+rVV10 single point with independent-particle optics (80 atoms, 24 k-points, 1 k-point for the optics, 103 empty bands): 48 s on 16 vCPUs (AMD EPYC).", "Together these used 57 vCPU-minutes."]}}